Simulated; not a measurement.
{"formula": "Rb3PaNp2Te6", "space_group": "C2/m", "property": "Bader charges", "method": {"name": "r²SCAN+rVV10, with Bader's analysis of the density", "program": "our DFT code", "known_error": "In our tests on over 100 crystals, our DFT code's and VASP's mean charges of an element differed by 0.01 e in the median, and by about 0.3 e at most, in perchlorates, where our DFT code's match a calculation with all the electrons."}, "notes": ["A Bader charge is not an oxidation state: in a salt it's usually smaller, and in an alloy it also counts how the atoms share the space.", "Our own script averages the atoms' charges, and gives any maximum of the density on a bond between two like atoms of a non-metal or metalloid to those atoms.", "Electrons between the atoms, as in an electride, count as an atom's unless the density has a maximum there.", "The values leave out spin–orbit coupling.", "The remaining notes are on the crystal's structure and ground state.", "Few compounds of Pa have been made, so a missing competing phase is likelier than usual.", "A partly filled 5f shell has several states in r²SCAN, and a calculation can end in one that is up to 0.1 eV per atom above the lowest, with another gap and another ranking of the magnetic orders. In our tests, r²SCAN's volumes for metals with moments on uranium, plutonium or americium ran from 6% too small to 15% too large.", "The ground state's moments on protactinium and neptunium are the spins alone, without the orbital moments that spin–orbit coupling brings. The real moments on protactinium and neptunium, and their order, may be quite different, and in many such metals they vanish.", "DFT can miss strong correlation in the 5f bands of protactinium and neptunium, so the real states at the Fermi level may be quite different.", "r²SCAN+rVV10 can give a metal moments that are too large, or that the real one lacks, and can choose the wrong order."], "caution": "The crystal's structure or ground state is in some doubt; see the notes after the results.", "values": {"mean_charges_e": {"Rb": 0.77, "Pa": 1.84, "Np": 1.64, "Te": -1.24}, "mean_basin_volumes_Å3": {"Rb": 29.7, "Pa": 24.7, "Np": 24.6, "Te": 49.6}}, "structure": {"cell": {"a": 7.944, "b": 13.698, "c": 8.866, "beta": 107.21}, "sites": [["Rb", "2a", 0, 0, 0], ["Rb", "4g", 0, 0.3325, 0], ["Pa", "2d", 0, 0.5, 0.5], ["Np", "4h", 0, 0.1678, 0.5], ["Te", "4i", 0.239, 0, 0.7076], ["Te", "8j", 0.2353, 0.3349, 0.7078]], "relaxed_in": "r²SCAN+rVV10", "starting_structure": "a calculated one from the Alexandria database"}, "ground_state": {"method": "r²SCAN+rVV10", "program": "our DFT code", "energy_above_hull_meV_per_atom": 10, "magnetic_order": "ferromagnetic", "kind_of_order_is_decided_in_this_method": false}, "notes_on_the_results": {"notes": ["The remaining notes are on the crystal's structure and ground state.", "The magnetic order is undecided, since the states that were compared may fill their orbitals differently."]}, "run_times": {"this_property": ["Our DFT code, r²SCAN+rVV10 single point with Bader charges (12 atoms, 200 k-points, spin-polarised): 13 min on 16 vCPUs (Intel Xeon)."]}}